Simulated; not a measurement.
{"property": "XPS core-level shifts at a defect", "host": "β-Ga₂O₃", "formula": "Ga2O3", "space_group": "C2/m", "defect": "Al on a site of Ga next to Li on a site of Ga", "symbol": "Al_Ga–Li_Ga(-2)", "charge": -2, "series": ["Core-level shifts of Al in β-Ga₂O₃", "Core-level shifts of Li in β-Ga₂O₃", "Core-level shifts of the host's atoms around a guest on a site of Ga next to Li on a site of Ga in β-Ga₂O₃"], "method": "Every value is calculated by DFT, and not measured, in the plane-wave PAW program VASP 6.6.1. The cell has 170 sites, on a lattice from r²SCAN in our DFT code, with one mean-value k-point, a cutoff of 410 eV, a finer grid for the density than usual and the PAW files Al_GW, Ga_d_GW, Li_GW and O. The start is the lowest state of this charge in an earlier search of many sites, shapes and spins, in r²SCAN and HSE06. Its relaxation is in the meta-GGA r²SCAN, as a closed shell. That state's bonds, charges and core levels are used to choose at most three atoms, within 5.5 Å of the defect. On that structure, r²SCAN, the screened hybrid HSE06 and the GGA PBEsol give each one's binding energy as the difference of two total energies (ΔSCF), without and with a whole core hole. Its electron leaves the cell, the valence electrons relax, and the atoms and the other core electrons are held. The hole has no spin, and there is no spin–orbit coupling. Such an energy holds a constant of the PAW file, so only its shift is given, from a reference in the same supercell. Our own code aligns each cell with the perfect one by its far atoms' core levels, and takes out the potential of a charged defect's images, as Kumagai and Oba's point charges (Phys. Rev. B 89, 195205) in the crystal's calculated static permittivity. Bader charges are from critic2, with the smooth valence density summed in the whole density's basins, so they can differ from all-electron ones. The warm-ups start from neutral atoms' density, which in a charged cell draws a harmless warning from VASP's mixer (BRMIX).", "definitions": "A positive shift is to a higher binding energy. It's that between two peaks of one sample, with one Fermi level, in the limit of few defects. A defect that moves the Fermi level also moves all the peaks together, which isn't counted. A charged defect's own potential is counted, with no screening by free carriers or by a nearby defect of the other sign. The initial-state part is from the Kohn–Sham core level in the ground state, and the screening part is the rest, which is negative where the electrons screen the hole better than at the reference. The final state is the one that an SCF with a closed shell reached, and there are no satellites, widths or intensities. Few atoms lie beside a dilute defect, so a shift doesn't show that its peak could be seen. A small v is a vacancy.", "lab_check": "This method missed its lab check, whose mark was a mean miss of 25%. On 36 shifts of a host's atom with one or two known bonds changed, r²SCAN's mean miss was 0.63 eV, or 56% of the measured shifts' mean size (59% in HSE06 and 52% in PBEsol). Of the 34 that were measured at 0.3 eV or more, it gave 33 the right sign and 1 almost no shift, but it gave the smaller shift of Si–H in silicon the wrong sign. All are lines of O, C, Si, Ge or As, so no metal's line was checked, and none was measured at a lone defect in a bulk crystal. They are of the same bond at a surface, at an interface or in a film, where its strain, screening and charge differ. Our shift was too large in 13 of the 14 where our defect was charged (mostly O–H), and too small in 15 of the 22 where it was neutral. On 6 shifts between two forms of a guest, mostly in heavily doped or implanted samples, r²SCAN's mean miss was 2.55 eV (89%), with every sign right. Most of that miss is from two shifts in SiO₂ between forms of opposite charge, which it made about 2.5 times too large.", "known_error": "In our tests in r²SCAN, a cell about twice as large moved 35 shifts at 16 charged defects by a mean 0.02 eV (1.5% of their mean size) and at most 0.08, and 12 shifts at 6 neutral ones by a mean 0.04 eV (6%) and at most 0.15, at a deep defect in silicon. A cutoff of 600 eV with harder PAW files for the light elements moved 20 shifts by a mean 0.01 eV (0.7%). Like atoms' core levels in the perfect cells differ by up to 0.04 eV, and mostly by under 0.01, so a shift of under 0.1 eV means little. Searching 61 defects again, with three times the random moves, found a lower state at 7 of their 183 stable charges (4%).", "notes": ["In our tests on a few gas molecules, the frozen core of this PAW file for Al put two Al 2p shifts a mean 0.15 eV (12%) off all-electron ΔSCF's in PySCF."], "lines": [{"line": "Al 2p", "atom": "Al1", "which": "the defect's own Al", "neighbours_in_r²SCAN": "6 O at 1.80 to 2.09 Å", "Bader_charge_in_r²SCAN_e": 2.53, "against": "the line of Al_Ga(0) in the same crystal", "shift_eV": {"r²SCAN": -1.04, "HSE06": -1.06, "PBEsol": -1.0}, "agreement_between_methods": "The three methods agree on the sign. They span 0.06 eV, or 6% of their mean size.", "parts_in_r²SCAN_eV": {"initial_state": -1.05, "screening": 0.01}, "alignment_and_images_included_in_r²SCAN_eV": -0.67, "reference_sites_in_r²SCAN": [{"neighbours": "6 O at 1.88 to 2.00 Å", "Bader_charge_e": 2.53}]}, {"line": "Li 1s", "atom": "Li2", "which": "the defect's own Li", "neighbours_in_r²SCAN": "6 O at 1.97 to 2.29 Å", "Bader_charge_in_r²SCAN_e": 0.87, "against": "the line of Li_Ga(-2) in the same crystal", "shift_eV": {"r²SCAN": 0.03, "HSE06": 0.03, "PBEsol": 0.03}, "agreement_between_methods": "The three methods agree that it's within 0.1 eV of zero. They span 0.00 eV.", "parts_in_r²SCAN_eV": {"initial_state": 0.02, "screening": 0.01}, "alignment_and_images_included_in_r²SCAN_eV": 0.0, "reference_sites_in_r²SCAN": [{"neighbours": "6 O at 1.98 to 2.26 Å", "Bader_charge_e": 0.87}]}, {"line": "O 1s", "atom": "O3", "which": "the O whose bonds the defect changes most, or one of several such, which is on or near a site of its own, 1.8 Å from the nearest part of the defect", "neighbours_in_r²SCAN": "1 Ga at 1.79 Å, 1 Al at 1.80 Å and 1 Li at 2.03 Å", "Bader_charge_in_r²SCAN_e": -1.44, "against": "the line of O on the same kind of site in the perfect crystal", "shift_eV": {"r²SCAN": -1.72, "HSE06": -1.77, "PBEsol": -1.67}, "shift_from_the_mean_line_of_all_its_sites_eV": {"r²SCAN": -1.94, "HSE06": -2.0, "PBEsol": -1.89}, "agreement_between_methods": "The three methods agree on the sign. They span 0.10 eV, or 6% of their mean size.", "parts_in_r²SCAN_eV": {"initial_state": -1.98, "screening": 0.26}, "alignment_and_images_included_in_r²SCAN_eV": -0.68, "reference_sites_in_r²SCAN": [{"share": 0.33, "neighbours": "4 Ga at 1.87 to 2.08 Å", "Bader_charge_e": -1.31, "shift_from_the_mean_eV": 0.1}, {"share": 0.33, "neighbours": "3 Ga at 1.84 to 1.94 Å", "Bader_charge_e": -1.3, "shift_from_the_mean_eV": 0.12}, {"is_this_atom's": true, "share": 0.33, "neighbours": "3 Ga at 1.84 to 1.94 Å", "Bader_charge_e": -1.3, "shift_from_the_mean_eV": -0.22}]}], "structure_in_r²SCAN": {"shape": "One Al lies on a 6-fold site of Ga, with 6 O at 1.80 to 2.09 Å. One Li lies on a 6-fold site of Ga, with 6 O at 1.97 to 2.29 Å. Those two atoms are 2.97 Å apart. The site of Ga that holds Al is of kind 2 of 2, which has 6 O at 1.94 to 2.07 Å in the perfect crystal. The site of Ga that holds Li is of kind 2 of 2, which has 6 O at 1.94 to 2.07 Å in the perfect crystal.", "largest_force_eV_per_Å": 0.03, "triplet_above_the_closed_shell_at_this_structure_and_k_point_eV": 3.41, "nearest_and_most_shifted_atoms": {"columns": "atom, x, y and z (Å from the defect's middle), Bader charge (e), and initial-state shift (eV; Al 2p, Ga 2p, Li 1s and O 1s) from its own site in the perfect crystal, or for one of the defect's own atoms from its reference", "rows": ["Al1 -0.013 -1.483 0.050 +2.53 -1.05", "Li2 0.013 1.483 -0.050 +0.87 +0.02", "O3 0.421 -0.191 -1.132 -1.44 -1.98", "O4 -1.881 -1.533 -0.279 -1.39 -0.78", "O5 -0.181 -0.211 1.460 -1.40 -1.55", "O6 0.295 -3.010 -1.078 -1.39 -0.82", "O7 1.839 -1.582 0.709 -1.39 -0.86", "O8 -1.938 1.513 -0.314 -1.29 -1.64", "O9 0.479 3.119 -1.175 -1.31 -1.65", "O10 -0.198 -3.044 1.422 -1.37 -0.73", "O11 1.923 1.506 0.818 -1.31 -1.41", "O12 -0.170 3.170 1.487 -1.31 -1.39", "Ga13 -0.007 4.477 0.017 +1.99 -0.94", "Ga14 1.648 0.014 2.081 +2.00 -0.88", "Ga15 -0.033 -4.544 0.044 +1.99 -0.51", "Ga16 1.695 -3.030 2.115 +1.99 -0.57", "Ga17 -0.118 -0.019 -2.826 +1.89 -0.90"]}, "references": {"Al_Ga(0)": "One Al lies on a 6-fold site of Ga, with 6 O at 1.88 to 2.00 Å. The site of Ga that holds Al is of kind 2 of 2, which has 6 O at 1.94 to 2.07 Å in the perfect crystal.", "Li_Ga(-2)": "One Li lies on a 6-fold site of Ga, with 6 O at 1.98 to 2.26 Å. The site of Ga that holds Li is of kind 2 of 2, which has 6 O at 1.94 to 2.07 Å in the perfect crystal."}, "primitive_cell_Å": ["0.0000 3.0398 0.0000", "-1.3888 0.0000 5.6410", "6.1283 -1.5199 0.0022"], "supercell_matrix": [[-2, -2, -1], [-4, 1, 0], [1, -1, -2]], "nearest_image_Å": 12.6}, "run_times": ["r²SCAN relaxation in VASP, with core levels and a triplet's single point, 3 runs (170 atoms): 1,677 to 2,228 s each on 16 vCPUs (AMD EPYC).", "r²SCAN relaxation of the perfect cell in VASP, with core levels (170 atoms): 1,010 s on 16 vCPUs (AMD EPYC).", "r²SCAN single point in VASP, and its Bader charges in critic2, 4 runs (170 atoms): 614 to 876 s each on 16 vCPUs (AMD EPYC).", "r²SCAN single points without a core hole and with each, in VASP, from a semilocal warm-up, 4 runs (170 atoms): 685 to 2,015 s each on 16 vCPUs (AMD EPYC).", "HSE06 single point without a core hole, in VASP, from a semilocal warm-up, 4 runs (170 atoms): 2,395 to 3,874 s each on 16 vCPUs (AMD EPYC).", "HSE06 single point with a core hole, in VASP, from a semilocal warm-up, 8 runs (170 atoms): 2,140 to 3,707 s each on 16 vCPUs (AMD EPYC, Intel Xeon).", "PBEsol single points without a core hole and with each, in VASP, from a semilocal warm-up, 4 runs (170 atoms): 421 to 1,413 s each on 16 vCPUs (AMD EPYC).", "PBEsol single point without a core hole, in VASP, from a semilocal warm-up (170 atoms): 371 s on 16 vCPUs (AMD EPYC)."]}